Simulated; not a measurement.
{"formula": "Y2Sc3Ru2", "space_group": "C2/m", "property": "Mössbauer parameters", "of": {"nucleus": "99Ru"}, "method": {"name": "r²SCAN", "program": "dft", "known_error": "In our tests its isomer shifts missed 11 measured ones by 0.06 mm/s on average, of a range of 1.9."}, "notes": ["The parameters are for atoms at rest. Velocities are for the γ ray of 89.4 keV. The coupling is eQVzz, for the excited level's tabulated quadrupole moment Q of +231 mb (Stone, IAEA, INDC(NDS)-0833, 2021).", "The isomer shift is against Ru metal, from the density at the nucleus by a straight line that is fitted to the measured shifts of 11 sites. Four of those are complex ions, which we calculated in salts of our own choice. We haven't compared this nucleus's calculated couplings with measured ones."], "values": {"sites": {"Ru": {"isomer_shift_mm_per_s": 0.27, "quadrupole_coupling_mm_per_s": 0.43, "Vzz_1e21_V_per_m2": 5.5, "asymmetry": 0.18, "Vzz_axis": "along b"}}}, "structure": {"cell": {"a": 11.123, "b": 3.874, "c": 8.092, "beta": 114.54}, "sites": [["Y", "4i", 0.3435, 0, 0.2041], ["Sc", "2a", 0, 0, 0], ["Sc", "4i", 0.1283, 0, 0.4274], ["Ru", "4i", 0.3427, 0, 0.7808]], "relaxed_in": "r²SCAN", "starting_structure": "a calculated one from the Alexandria database"}, "ground_state": {"method": "r²SCAN", "program": "dft", "energy_above_hull_meV_per_atom": 52, "magnetic_order": "none"}, "notes_on_the_results": {"notes": ["By Löwdin's projections, Ru's d orbitals hold 7.69 electrons, and dxy + dx²−y² − (dxz + dyz)/2 − dz² is −0.04, with z along the axis of Vzz. These counts move charge from anions to cations, so they compare only between sites with like neighbours, and to about 0.03 electron. A positive imbalance makes Vzz more positive, but uneven p orbitals, which aren't counted, often outweigh it."]}, "run_times": {"this_property": ["r²SCAN single point with electric field gradients, 2 runs (7 atoms): 16 s (1,344 k-points) and 28 s (2,904 k-points) on 16 vCPUs (AMD EPYC).", "r²SCAN single point (7 atoms, 600 k-points): 13 s on 16 vCPUs (AMD EPYC).", "Together these used 15 vCPU-minutes."]}}